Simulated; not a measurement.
{"molecule": "GeMe3(OSiH3)", "what": "How trimethyl(siloxy)germane ionises, takes up an electron and breaks into ions, in the gas", "formula": "C3H12GeOSi", "ligands": {"Me": "methyl", "OSiH3": "siloxo"}, "about": "Each species is calculated as one molecule in vacuum, in its lowest form found. Molecules are chosen to fill series, and some have never been made.", "series": ["The ions of GeMe3X, in the gas", "Ions by the loss of Me from GeMe3X, in the gas", "Ions by the loss of X from GeMe3X, in the gas"], "method": {"program": "PySCF 2.15.1, with density fitting. Our own code converges most of its orbitals, by direct minimisation, moves the atoms, and does some of its sums in a faster order.", "structures": "Relaxed in ωB97X-D3(BJ) and def2-TZVP (def2-SVP on C and H past 12 atoms), with core potentials beyond Kr, and with diffuse s and p functions for an anion. Differences of its forces gave the harmonic vibrations. Hirshfeld's charges and spins rest on spherical, spin-restricted Hartree–Fock atoms in their ground configurations, with fractional fillings.", "search": "A neutral's shapes, conformers and spins were searched with the learned potential OrbMol-v2, and then with DFT. Each ion was relaxed in its likely spins, first in def2-SVP, from the neutral's structure, from forms that the potential proposed and, with up to 8 atoms, from stretched and bent ones. It's the lowest form that any start reached, even if its bonds changed. Other isomers weren't searched for, and may lie lower.", "energies": "Differences of single points on those structures, with all electrons and scalar relativity (X2C), in x2c-TZVPPall with diffuse s, p and d functions (on H, x2c-TZVPall with a diffuse s). Each electronic state is the lowest found in ωB97X-D3(BJ), and the other methods start from it. Open shells are unrestricted, and so is a singlet where that was found to lower it. The main method is ωB97M-V, whose VV10 term is added after convergence, and B2GP-PLYP is a double hybrid. Each species has the spin that is lowest in ωB97M-V, unless all three other functionals put another lower. PBE0, and r²SCAN more so, tend to spread a hole or an extra electron too widely, which makes such ions too stable. An anion counts only if it holds its electron, in ωB97M-V and at its own structure, since the energy of one that doesn't depends on the basis.", "CCSD(T)": "On BHandHLYP's determinant of the same state, in x2c-QZVPPall with diffuse s to f functions (on H, x2c-TZVPPall with diffuse s and p). The empty orbitals are cut to the natural ones with fillings over about 10⁻⁴, and MP2 adds the rest. The valence is correlated, with the outer core of groups 1 to 12 and the filled d shell of groups 13 and 14. It isn't extrapolated to a complete basis.", "shared_terms": "Every method's value includes the same spin–orbit shift, from two-component X2C with Boettger's screening, in a split-valence basis, with 30% exact and 70% non-collinear Slater exchange, whose spin part is scaled where a transition metal's spin would otherwise change. In tests that scaling itself lowered a state by up to 0.14 eV (2% of an ionisation energy), and which states had it isn't recorded. The shift can also miss much of a degenerate level's lowering, which matters most in small radicals of heavy metals. Adiabatic values and thresholds are for 0 K, with the same unscaled zero-point energies. Vertical ones have none. An affinity is positive where the anion lies below the neutral.", "neutrals_whose_search_was_refined_in_PBE0-D3(BJ)_in_dft": ["GeMe3(OSiH3)", "GeMe2(OSiH3)", "CH3", "GeMe3", "SiH3O"]}, "checks_against_measurements": ["On 58 measured vertical ionisation energies of main-group molecules (all closed-shell, and mostly halides, hydrides and organics), ωB97M-V is off by a mean of 0.14 eV (1.3%), which passes the limit of 3% that was set beforehand, as do its trends. It had no case like this one, so this counts as unchecked.", "On 34 measured adiabatic ionisation energies of main-group molecules (mostly small hydrides, halides and alkyls, and none of Ga, In, Sn or Zn), ωB97M-V is off by a mean of 0.16 eV (1.6%), which passes the limit of 3% that was set beforehand, as do its trends. It had no case like this one, so this counts as unchecked.", "On 16 measured thresholds of dissociative ionisation (of halomethanes, three hydrides and three carbonyls), ωB97M-V is off by a mean of 0.25 eV (2.1%), which passes the limit of 3% that was set beforehand, as do its trends. It had no case like this one, so this counts as unchecked.", "Vertical affinities and the other thresholds have no check of their own."], "check_of_the_search": "120 of these molecules, of up to 25 atoms, were drawn at random and calculated again from other starts, with twice the search. Of 63 main-group ones, 59 kept their ionisation energies and adiabatic affinity within 0.05 eV (about 0.5% of an ionisation energy), and in 1 a value changed by over 0.2 eV or only one search found the ion. Of 57 with a transition metal, 54 kept their ionisation energies and adiabatic affinity within 0.05 eV (about 0.5% of an ionisation energy), and in none a value changed by over 0.2 eV or only one search found the ion.", "check_in_a_second_code": "Psi4 1.11 repeated ωB97M-V's single points for 56 small molecules drawn at random, from its own first guess and with no search for the electronic state. Of 99 adiabatic ionisation energies and affinities, 88 agree within 0.02 eV (about 0.2% of an ionisation energy, or 1% of an affinity), and 9 differ by over 0.1 eV. In 8 of those Psi4's total energies are the higher, as they would be if it stopped in a higher state. The median difference is 0.3 meV. ", "ionisation": {"vertical_ionisation_energy": {"eV": {"ωB97M-V": 9.98, "PBE0-D3(BJ)": 9.6, "r²SCAN-D4": 9.35, "B2GP-PLYP-D3(BJ)": 10.07, "CCSD(T)": 10.14}, "agreement": "They agree on its sign, and span 0.79 eV (8% of ωB97M-V's).", "of_which_eV": {"spin–orbit": 0.0}}, "adiabatic_ionisation_energy": {"eV": {"ωB97M-V": 9.22, "PBE0-D3(BJ)": 9.06, "r²SCAN-D4": 8.93, "B2GP-PLYP-D3(BJ)": 9.17, "CCSD(T)": 9.3}, "agreement": "They agree on its sign, and span 0.37 eV (4% of ωB97M-V's).", "of_which_eV": {"zero-point": -0.07, "spin–orbit": 0.0}}, "the_ion's_relaxation_from_the_neutral's_structure_in_ωB97M-V_eV": -0.7, "the_orbital_that_is_emptied_in_ωB97M-V": {"percent_on": {"O 2p": 38, "C 2p": 35, "H 1s": 16, "Ge 4p": 5}, "rms_radius_Å": 2.1, "without_that_electron_it_is_a": "doublet"}}, "attachment": {"notes": ["At the neutral's structure, GeMe3(OSiH3)⁻ isn't bound in these calculations, so no vertical affinity is given.", "No form of GeMe3(OSiH3)⁻ was found that holds its electron and lies less than 1 eV above GeMe3(OSiH3), in ωB97X-D3(BJ) and without zero-point energy."]}, "breaking": {"a_threshold_is": "The least energy that an electron has to bring, for two parts at rest in their lowest forms. An ion can appear later than that, since no barrier or rate of breaking is calculated, and attachment happens only at the molecule's resonances, which aren't calculated either. A negative threshold means that the step gives out energy. To break a bond into neutrals or an ion pair, an electron usually has to excite the molecule first, which can take several eV more than the energy given. Only the breaks that are listed were calculated, and another, such as one within a ligand or the loss of H2 or HX, may need less.", "breaks": [{"parts": [{"species": "GeMe2(OSiH3)", "name": "dimethyl(siloxo)germanium", "spins": {"GeMe2(OSiH3)": "doublet", "GeMe2(OSiH3)⁺": "singlet", "GeMe2(OSiH3)⁻": "singlet"}, "in_ωB97M-V_eV": {"adiabatic ionisation energy": 6.45, "adiabatic electron affinity": 1.86}}, {"species": "CH3", "name": "methyl radical", "spins": {"CH3": "doublet", "CH3⁺": "singlet", "CH3⁻": "singlet"}, "in_ωB97M-V_eV": {"adiabatic ionisation energy": 9.74, "adiabatic electron affinity": 0.05}}], "thresholds": [{"bond dissociation energy at 0 K": "GeMe3(OSiH3) → GeMe2(OSiH3) + CH3", "eV": {"ωB97M-V": 3.44, "PBE0-D3(BJ)": 3.35, "r²SCAN-D4": 3.16, "B2GP-PLYP-D3(BJ)": 3.4, "CCSD(T)": 3.49}, "agreement": "They agree on its sign, and span 0.33 eV (10% of ωB97M-V's).", "of_which_eV": {"zero-point": -0.21, "spin–orbit": 0.0}}, {"dissociative ionisation": "e⁻ + GeMe3(OSiH3) → GeMe2(OSiH3)⁺ + CH3 + 2 e⁻", "eV": {"ωB97M-V": 9.89, "PBE0-D3(BJ)": 9.82, "r²SCAN-D4": 9.74, "B2GP-PLYP-D3(BJ)": 9.83, "CCSD(T)": 9.97}, "agreement": "They agree on its sign, and span 0.23 eV (2% of ωB97M-V's).", "of_which_eV": {"zero-point": -0.19, "spin–orbit": 0.0}, "dissociation_energy_of_GeMe3(OSiH3)⁺_into_these_in_ωB97M-V_eV": 0.68}, {"dissociative ionisation": "e⁻ + GeMe3(OSiH3) → GeMe2(OSiH3) + CH3⁺ + 2 e⁻", "eV": {"ωB97M-V": 13.18, "PBE0-D3(BJ)": 13.34, "r²SCAN-D4": 13.31, "B2GP-PLYP-D3(BJ)": 13.17, "CCSD(T)": 13.3}, "agreement": "They agree on its sign, and span 0.17 eV (1% of ωB97M-V's).", "of_which_eV": {"zero-point": -0.17, "spin–orbit": 0.0}, "dissociation_energy_of_GeMe3(OSiH3)⁺_into_these_in_ωB97M-V_eV": 3.96}, {"dissociative attachment": "e⁻ + GeMe3(OSiH3) → GeMe2(OSiH3)⁻ + CH3", "eV": {"ωB97M-V": 1.59, "PBE0-D3(BJ)": 1.62, "r²SCAN-D4": 1.41, "B2GP-PLYP-D3(BJ)": 1.63, "CCSD(T)": 1.62}, "agreement": "They agree on its sign, and span 0.22 eV (14% of ωB97M-V's).", "of_which_eV": {"zero-point": -0.27, "spin–orbit": 0.0}}, {"dissociative attachment": "e⁻ + GeMe3(OSiH3) → GeMe2(OSiH3) + CH3⁻", "eV": {"ωB97M-V": 3.39, "PBE0-D3(BJ)": 3.42, "r²SCAN-D4": 3.29, "B2GP-PLYP-D3(BJ)": 3.45, "CCSD(T)": 3.44}, "agreement": "They agree on its sign, and span 0.16 eV (5% of ωB97M-V's).", "of_which_eV": {"zero-point": -0.24, "spin–orbit": 0.0}}, {"ion pair": "e⁻ + GeMe3(OSiH3) → GeMe2(OSiH3)⁺ + CH3⁻ + e⁻", "eV": {"ωB97M-V": 9.84, "PBE0-D3(BJ)": 9.9, "r²SCAN-D4": 9.87, "B2GP-PLYP-D3(BJ)": 9.88, "CCSD(T)": 9.92}, "agreement": "They agree on its sign, and span 0.08 eV (1% of ωB97M-V's).", "of_which_eV": {"zero-point": -0.22, "spin–orbit": 0.0}}]}, {"parts": [{"species": "GeMe3", "name": "trimethylgermanium", "spins": {"GeMe3": "doublet", "GeMe3⁺": "singlet", "GeMe3⁻": "singlet"}, "in_ωB97M-V_eV": {"adiabatic ionisation energy": 6.23, "adiabatic electron affinity": 1.22}}, {"species": "SiH3O", "name": "siloxy radical", "spins": {"SiH3O": "doublet", "SiH3O⁺": "singlet", "SiH3O⁻": "singlet"}, "in_ωB97M-V_eV": {"adiabatic ionisation energy, to SiH3O⁺ (rearranged)": 6.13, "adiabatic electron affinity": 3.17}, "notes": ["SiH3O⁺ has 1 stretched or broken Si–H bond (2.31 Å) and 1 new O–H contact at a bonding distance (0.97 Å).", "In the search's def2-SVP, the lowest form with the neutral's bonds is a triplet 5.1 eV higher, which may not be a minimum."]}], "thresholds": [{"bond dissociation energy at 0 K": "GeMe3(OSiH3) → GeMe3 + SiH3O", "eV": {"ωB97M-V": 4.79, "PBE0-D3(BJ)": 4.63, "r²SCAN-D4": 4.58, "B2GP-PLYP-D3(BJ)": 4.92, "CCSD(T)": 4.96}, "agreement": "They agree on its sign, and span 0.38 eV (8% of ωB97M-V's).", "of_which_eV": {"zero-point": -0.13, "spin–orbit": 0.0}}, {"dissociative ionisation": "e⁻ + GeMe3(OSiH3) → GeMe3⁺ + SiH3O + 2 e⁻", "eV": {"ωB97M-V": 11.03, "PBE0-D3(BJ)": 10.9, "r²SCAN-D4": 10.94, "B2GP-PLYP-D3(BJ)": 11.17, "CCSD(T)": 11.29}, "agreement": "They agree on its sign, and span 0.39 eV (4% of ωB97M-V's).", "of_which_eV": {"zero-point": -0.13, "spin–orbit": 0.0}, "dissociation_energy_of_GeMe3(OSiH3)⁺_into_these_in_ωB97M-V_eV": 1.81}, {"dissociative ionisation": "e⁻ + GeMe3(OSiH3) → GeMe3 + SiH3O⁺ (rearranged) + 2 e⁻", "eV": {"ωB97M-V": 10.93, "PBE0-D3(BJ)": 10.92, "r²SCAN-D4": 10.97, "B2GP-PLYP-D3(BJ)": 11.02, "CCSD(T)": 11.11}, "agreement": "They agree on its sign, and span 0.19 eV (2% of ωB97M-V's).", "of_which_eV": {"zero-point": -0.02, "spin–orbit": 0.0}, "dissociation_energy_of_GeMe3(OSiH3)⁺_into_these_in_ωB97M-V_eV": 1.71}, {"dissociative attachment": "e⁻ + GeMe3(OSiH3) → GeMe3⁻ + SiH3O", "eV": {"ωB97M-V": 3.57, "PBE0-D3(BJ)": 3.53, "r²SCAN-D4": 3.45, "B2GP-PLYP-D3(BJ)": 3.76, "CCSD(T)": 3.7}, "agreement": "They agree on its sign, and span 0.31 eV (9% of ωB97M-V's).", "of_which_eV": {"zero-point": -0.2, "spin–orbit": 0.0}}, {"dissociative attachment": "e⁻ + GeMe3(OSiH3) → GeMe3 + SiH3O⁻", "eV": {"ωB97M-V": 1.63, "PBE0-D3(BJ)": 1.58, "r²SCAN-D4": 1.5, "B2GP-PLYP-D3(BJ)": 1.71, "CCSD(T)": 1.69}, "agreement": "They agree on its sign, and span 0.21 eV (13% of ωB97M-V's).", "of_which_eV": {"zero-point": -0.14, "spin–orbit": 0.0}}, {"ion pair": "e⁻ + GeMe3(OSiH3) → GeMe3⁺ + SiH3O⁻ + e⁻", "eV": {"ωB97M-V": 7.86, "PBE0-D3(BJ)": 7.85, "r²SCAN-D4": 7.86, "B2GP-PLYP-D3(BJ)": 7.96, "CCSD(T)": 8.02}, "agreement": "They agree on its sign, and span 0.17 eV (2% of ωB97M-V's).", "of_which_eV": {"zero-point": -0.14, "spin–orbit": 0.0}}]}], "notes": ["In ωB97M-V the lowest dissociative ionisation here is e⁻ + GeMe3(OSiH3) → GeMe2(OSiH3)⁺ + CH3 + 2 e⁻, at 9.89 eV. It's the lowest in the other methods too.", "In ωB97M-V the lowest dissociative attachment here is e⁻ + GeMe3(OSiH3) → GeMe2(OSiH3)⁻ + CH3, at 1.59 eV. Another is lower in PBE0-D3(BJ)."]}, "structures": [{"species": "GeMe3(OSiH3)", "spin": "singlet", "in_ωB97X-D3(BJ)": {"parts": [{"part": "Ge", "count": 1, "Hirshfeld_charge_e": 0.49}, {"part": "Me", "count": 3, "distances_Å": {"Ge–C": 1.945}, "Hirshfeld_charge_e": -0.07}, {"part": "OSiH3", "count": 1, "distances_Å": {"Ge–O": 1.797}, "Hirshfeld_charge_e": -0.28}], "angles_degrees": {"C–Ge–C": [112, 113], "C–Ge–O": [105, 107]}, "zero_point_energy_eV": 3.82, "atoms_Å": "Ge 0.000 0.000 0.000; C -0.152 0.223 1.927; H 0.837 0.147 2.404; H -0.575 1.210 2.169; H -0.806 -0.551 2.354; C 1.027 1.434 -0.815; H 0.577 2.408 -0.572; H 2.064 1.428 -0.447; H 1.042 1.317 -1.908; C 0.638 -1.760 -0.502; H 1.669 -1.916 -0.148; H 0.622 -1.870 -1.596; H -0.005 -2.537 -0.063; Si -2.881 1.088 -0.236; O -1.660 0.105 -0.679; H -2.385 2.469 0.043; H -3.555 0.600 1.001; H -3.883 1.152 -1.331"}}, {"species": "GeMe3(OSiH3)⁺", "spin": "doublet", "⟨S²⟩_in_ωB97M-V": 0.75, "starts_relaxed": {"by the learned potential": 24, "by DFT": 3}, "in_ωB97X-D3(BJ)": {"parts": [{"part": "Ge", "count": 1, "Hirshfeld_charge_e": 0.61, "Hirshfeld_spin": 0.14}, {"part": "Me", "count": 2, "distances_Å": {"Ge–C": 1.914}, "Hirshfeld_charge_e": 0.08, "Hirshfeld_spin": 0.05}, {"part": "Me", "count": 1, "distances_Å": {"Ge–C": 2.288}, "Hirshfeld_charge_e": 0.3, "Hirshfeld_spin": 0.67}, {"part": "OSiH3", "count": 1, "distances_Å": {"Ge–O": 1.722}, "Hirshfeld_charge_e": -0.07, "Hirshfeld_spin": 0.1}], "angles_degrees": {"C–Ge–C": [100, 126], "C–Ge–O": [95, 112, 116]}, "zero_point_energy_eV": 3.753, "atoms_Å": "Ge 0.000 0.000 0.000; C 0.115 0.288 1.889; H 1.141 0.134 2.250; H -0.234 1.300 2.136; H -0.551 -0.446 2.374; C 1.419 1.639 -0.732; H 0.932 2.506 -0.271; H 2.337 1.258 -0.267; H 1.306 1.513 -1.814; C 0.704 -1.514 -0.945; H 1.717 -1.749 -0.590; H 0.713 -1.331 -2.028; H 0.043 -2.371 -0.737; Si -2.209 0.687 -2.151; O -1.422 0.707 -0.666; H -1.796 -0.547 -2.864; H -1.759 1.887 -2.892; H -3.657 0.705 -1.871"}}], "run_times": ["ωB97X-D3(BJ) relaxations of a neutral species, with its vibrations, and its single points in four functionals and with spin–orbit coupling, and its ions at that structure, its Hartree–Fock orbitals and its dipole in small fields, in PySCF, 2 runs (14 to 18 atoms): 472 to 492 s each on 8 vCPUs (AMD EPYC).", "CCSD(T) in a quadruple-zeta basis, in PySCF, 3 runs (18 atoms): 566 to 2,951 s each on 32 vCPUs (AMD EPYC, Intel Xeon).", "search over the ions' shapes, conformers and spins, with the learned potential OrbMol-v2, 5 runs (4 to 18 atoms): 24 to 61 s each on 4 vCPUs (AMD EPYC).", "ωB97X-D3(BJ) relaxations of a cation, with its vibrations, and its single points in four functionals and with spin–orbit coupling, in PySCF, 2 runs (14 to 18 atoms): 414 to 1,008 s each on 8 vCPUs (AMD EPYC).", "ωB97X-D3(BJ) relaxations of an anion, in PySCF (18 atoms): 707 s on 8 vCPUs (AMD EPYC).", "CCSD(T) in a quadruple-zeta basis, in PySCF, 12 runs (13 to 14 atoms): 97 to 2,296 s each on 16 vCPUs (AMD EPYC, Intel Xeon).", "ωB97X-D3(BJ) relaxations of an anion, with its vibrations, and its single points in four functionals and with spin–orbit coupling, in PySCF (14 atoms): 660 s on 8 vCPUs (AMD EPYC).", "ωB97X-D3(BJ) relaxations of a neutral species, with its vibrations, and its single points in four functionals and with spin–orbit coupling, and its ions at that structure, its Hartree–Fock orbitals and its dipole in small fields, in PySCF, 3 runs (4 to 13 atoms): 35 to 501 s each on 4 vCPUs (AMD EPYC).", "CCSD(T) in a quadruple-zeta basis, in PySCF, 6 runs (4 to 5 atoms): 9 to 59 s each on 4 vCPUs (AMD EPYC, Intel Xeon).", "ωB97X-D3(BJ) relaxations of a cation, with its vibrations, and its single points in four functionals and with spin–orbit coupling, in PySCF, 3 runs (4 to 13 atoms): 17 to 263 s each on 4 vCPUs (AMD EPYC).", "ωB97X-D3(BJ) relaxations of an anion, with its vibrations, and its single points in four functionals and with spin–orbit coupling, in PySCF, 3 runs (4 to 13 atoms): 29 to 331 s each on 4 vCPUs (AMD EPYC)."]}